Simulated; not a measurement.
{"formula": "Rb2CdZn2S4", "space_group": "C2/m", "property": "spin–orbit splittings at the band edges", "method": {"name": "r²SCAN with spin–orbit coupling", "program": "dft", "known_error": "In our tests on 11 semiconductors with no atom heavier than tellurium, r²SCAN's split-off energies were typically 5% under the measured ones (in Carrier and Wei, arXiv:cond-mat/0403409), while its gaps are usually too narrow, and its spin splittings have had only one test against measurement (Sakano et al., arXiv:1205.3005)."}, "notes": ["The bands, and so the gap, were made self-consistent with spin–orbit coupling, with no atom moved.", "The crystal has an inversion, which with time reversal keeps every level twofold, so no band's spins are split.", "The remaining notes are on the crystal's structure and ground state.", "The gap in r²SCAN+rVV10 is typically 20 to 30% too narrow, by our tests."], "structure": {"cell": {"a": 15.517, "b": 3.875, "c": 7.532, "beta": 108.5}, "sites": [["Rb", "4i", 0.1251, 0, 0.5331], ["Cd", "2a", 0, 0, 0], ["Zn", "4i", 0.3276, 0, 0.0156], ["S", "4i", 0.2119, 0, 0.1743], ["S", "4i", 0.4734, 0, 0.2176]], "relaxed_in": "r²SCAN+rVV10", "starting_structure": "a calculated one from the Alexandria database"}, "values": {"r²SCAN_gap_without_the_coupling_eV": 2.55, "r²SCAN_gap_with_the_coupling_eV": 2.55, "valence_top_at": "Γ", "conduction_bottom_at": "Γ", "valence_spin_splitting_meV": 0, "valence_spin_splitting_coefficient_α_eV_Å": 0, "conduction_spin_splitting_meV": 0, "conduction_spin_splitting_coefficient_α_eV_Å": 0}, "ground_state": {"method": "r²SCAN+rVV10", "program": "dft", "energy_above_hull_meV_per_atom": 15, "magnetic_order": "none"}, "notes_on_the_results": {"notes": ["Without the coupling, neither edge is a threefold level that lies clear of the other bands, so no split-off energy is given."]}, "run_times": {"this_property": ["r²SCAN single point, 2 runs (9 atoms): 9 s (48 k-points) and 27 s (200 k-points) on 4 vCPUs (Intel Xeon).", "r²SCAN single point with band energies, 2 runs (9 atoms, 48 k-points): 9 s (bands at 5 k-points) and 19 s (bands at 86 k-points) on 4 vCPUs (Intel Xeon).", "r²SCAN+SOC single point with band energies (9 atoms, 48 k-points, with a search for the band edges over many further k-points): 13 s on 16 vCPUs (Intel Xeon).", "Together these used 7.7 vCPU-minutes."]}}